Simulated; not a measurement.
{"film": "amorphous In–Ga–Zn oxide (In:Ga:Zn = 2:1:2)", "defect": "an oxygen vacancy", "method": "Plane-wave PAW DFT in VASP 6.6.1, with the potentials In_d, Ga_d_GW, Zn, O and H, at 450 eV, in a periodic amorphous cell of about 72 metal atoms, made self-consistent at the one k-point (¼, ¼, ¼). Each run begins with a rough one in PBEsol, which in a charged cell gives a BRMIX warning, as it starts from neutral atoms. Every run is a single point at a structure that r²SCAN relaxed in our DFT code, in a cell that a learned potential had quenched. A defect's structure is a minimum from a search about one site. It needn't be the lowest there, nor its charge the stable one. The cell has one defect for about 100 O, and a uniform background cancels any charge. Its O are matched to the perfect film's by the least movement, which also names any vacant site, and a distance from the defect is from the nearest of that site and its H. r²SCAN and LAK are meta-GGAs, and HSE06 is a screened hybrid. A shift is a core electron's binding energy, as XPS sees it, less its element's mean in the perfect cell. An initial-state shift has no hole, and is that of the depth of r²SCAN's 1s level, for the metals too. A shift with the hole comes from the cost in total energy of taking an electron from one atom's O 1s, In 3d, Ga 2p or Zn 2p shell and out of the cell, while the valence electrons relax, without spin, and the atoms and the other core electrons are held. That cost less the 1s level's depth is set against its mean over eight O, or two atoms of that metal, drawn at random from the perfect cell, and the difference is added to the initial-state shift. A defect's cell is aligned with the perfect one on the levels of the half of the atoms that lie furthest from the defect. The atoms described are any hydroxyl's O, the nearest metal to any H on metal and, where electrons are trapped, the nearby metal or pair of metals whose spheres gain most s electrons in r²SCAN. Beside an H, those must also match the metals that hold the electrons in our DFT code. If that leaves no O or no metal, the most changed one is added, which is that within 4 Å whose 1s level the defect moves most, up or down. In, Ga and Zn count as bonded to O within 2.65, 2.35 and 2.5 Å, and to H within 2.45, 2.2 and 2.25, and H to O within 1.3.", "film's_making": "The film is modelled by 7 cubic, periodic and stoichiometric cells of 161 atoms, with no surface and no hydrogen of their own. A learned potential cooled each from a melt, at 10 K/ps from 1,900 to 700 K, at no pressure. 1 more of this film's cells was dropped for beginning to crystallise. r²SCAN relaxed the cells to zero pressure, though a cube keeps a shear stress of about 1 GPa, and aged them: it put a vacancy (neutral, and +2) or a proton at each O, or a hydride beside each metal atom, relaxed, undid that and relaxed again, and kept any form that was over 0.04 eV lower with no O–O or metal–metal bond. A wider search can still find lower ones. A sputtered or ALD film isn't made so, and its structure may differ.", "known_errors": "An initial-state shift can have the wrong sign beside a defect: in our first 450 or so defects, r²SCAN's hole added 0.4 to 1.0 eV at a hydroxyl, and took 0.3 to 1.0 eV from a metal with trapped electrons, 0.2 ± 0.1 from a hydride's metal and 0.1 ± 0.2 from an O beside a vacancy. Beside a charged defect that was alone, with no free carriers, the shifts would be roughly 0.2 eV higher for each positive charge and lower for each negative one, which can be 100% of them, and that isn't added. The few drawn atoms leave the zero of the shifts with a hole unsure by about 0.04 eV, or 8% of a shift of 0.5 eV. In five defects' cells, a cutoff of 600 eV or four k-points moved r²SCAN's shifts by at most 0.01 eV, or 2% of their mean size. Between gases, such shifts were within about 5% of those of PySCF with all electrons, though each metal had only two or three gases. No larger cell was tried, and no second code has repeated a film.", "lab_check": "Against hydroxyls' measured O 1s shifts in eight crystalline hydroxides and oxyhydroxides, r²SCAN's were 14% (0.16 eV) off on average, mostly too small, which passes our bar of 25%. LAK's and HSE06's were 12% off. In amorphous InGaZnO₄, ZnGa₂O₄ and ZnAl₂O₄, seven separations of O 1s from a metal's line, less the same in that metal's own oxide, were 92% (0.23 eV) off in r²SCAN, which misses that bar, though the sources themselves scatter by 0.1 to 0.3 eV. The shifts of metal–metal bonds in GaSe and InSe had the right sign and were 33% too small, but are too few for a test. No shift at a vacancy or a hydride was checked.", "series": "XPS shifts: oxygen vacancies in amorphous In–Ga–Zn oxide (In:Ga:Zn = 2:1:2)", "cell": {"name": "cell 2, site 87", "atoms_with_no_defect": "In28 Ga14 Zn28 O91", "side_Å": 12.71, "film's_density_g/cm³": 6.03}, "charge": "0", "metals_about_the_vacant_site_in_the_perfect_film": "InGaZn2", "atoms_within_4_Å_of_the_defect_or_described_below,_by_their_numbers_in_this_cell,_xyz_in_Å": "the vacant site: 0.00 0.00 0.00; Zn 67: -0.64 1.22 -0.56; Ga 35: -1.22 -0.82 0.80; In 22: 0.67 -1.01 -1.43; O 71: -0.33 -0.43 2.46; Zn 42: 0.43 1.36 2.13; O 121: -0.23 2.61 0.79; O 104: -0.49 -2.58 0.93; O 140: 0.28 2.29 -1.88; O 156: -2.50 1.45 -1.11; O 135: -0.55 -0.36 -3.07; O 139: -2.75 0.37 1.63; O 102: -2.82 -1.63 0.09; O 91: 2.19 -2.42 -0.66; O 107: -0.21 -2.95 -1.78; O 138: 2.25 -0.12 -2.61; O 81: 2.29 1.29 2.36; Zn 60: 0.64 -2.12 2.85; Zn 57: 1.10 3.46 -0.57; Ga 36: -3.65 1.35 0.33; In 2: -2.41 0.58 -3.02; In 11: -1.97 -3.31 -0.69; In 27: 0.61 1.27 -3.72; In 13: 3.43 -1.78 0.96", "atoms": [{"line": "O 1s of atom 71", "is": "the most changed O within 4 Å", "neighbours_(and_how_many_O_each_metal_has)": "Ga at 1.93 Å (4 O), Zn at 1.98 Å (4 O), Zn at 1.99 Å (5 O), In at 2.17 Å (6 O)", "from_the_defect_Å": 2.52, "in_the_perfect_film": "Ga at 1.93 Å (5 O), Zn at 1.98 Å (5 O), Zn at 2.00 Å (4 O), In at 2.13 Å (6 O)", "moved_from_there_Å": 0.15, "initial-state_shift_in_r²SCAN_eV": 0.17, "of_which_the_change_from_the_perfect_film_eV": 0.15, "shift_with_the_hole_eV": {"r²SCAN": 0.16, "LAK": 0.13, "HSE06": 0.16}}, {"line": "In 3d of atom 22", "is": "a metal with a share of the trapped electrons", "neighbours": "O at 2.15, 2.15, 2.17 and 2.20 Å; nearest metal Zn at 2.73 Å", "from_the_defect_Å": 1.88, "in_the_perfect_film": "O at 2.08, 2.11, 2.11, 2.13 and 2.16 Å; nearest metal In at 3.25 Å", "moved_from_there_Å": 0.21, "s_electrons_gained_in_r²SCAN": 0.06, "initial-state_shift_in_r²SCAN_eV": 0.28, "of_which_the_change_from_the_perfect_film_eV": 0.43, "shift_with_the_hole_eV": {"r²SCAN": -0.18, "LAK": -0.19, "HSE06": -0.2}}, {"line": "Ga 2p of atom 35", "is": "a metal with a share of the trapped electrons", "neighbours": "O at 1.90, 1.93, 1.93 and 2.11 Å; nearest metal Zn at 2.52 Å", "from_the_defect_Å": 1.67, "in_the_perfect_film": "O at 1.87, 1.88, 1.92, 1.93 and 2.04 Å; nearest metal Zn at 2.82 Å", "moved_from_there_Å": 0.23, "s_electrons_gained_in_r²SCAN": 0.05, "initial-state_shift_in_r²SCAN_eV": 0.29, "of_which_the_change_from_the_perfect_film_eV": 0.36, "shift_with_the_hole_eV": {"r²SCAN": -0.22, "LAK": -0.23, "HSE06": -0.2}}], "other_atoms_within_4_Å": {"columns": "the atom (and its neighbours), its distance from the defect in Å, its initial-state shift in r²SCAN, and the change in that from the perfect film, in eV", "rows": ["Zn 67 (3 O, was 4 O) 1.49 0.91 1.11", "Zn 42 (4 O) 2.57 0.17 0.11", "O 121 (InZn3) 2.74 -0.08 0.03", "O 104 (In2GaZn) 2.78 -0.68 0.01", "O 140 (InZn3) 2.98 -0.30 -0.01", "O 156 (InGaZn) 3.10 -0.20 -0.11", "O 135 (In3) 3.14 -0.66 -0.10", "O 139 (InGa2Zn) 3.22 0.10 -0.09", "O 102 (InGaZn) 3.26 -0.04 -0.06", "O 91 (In3Zn) 3.33 0.29 -0.07", "O 107 (In3Ga) 3.45 -0.03 -0.13", "O 138 (In4) 3.45 -0.06 -0.08", "O 81 (GaZn2) 3.53 -0.37 0.03", "Zn 60 (5 O) 3.61 -0.32 -0.01", "Zn 57 (4 O) 3.68 -0.04 -0.05", "Ga 36 (4 O) 3.90 -0.07 -0.06", "In 2 (5 O) 3.90 -0.26 -0.05", "In 11 (5 O) 3.91 0.05 -0.05", "In 27 (6 O) 3.98 -0.62 -0.03", "In 13 (5 O) 3.98 -0.03 -0.01"]}, "initial-state_shifts_in_r²SCAN_of_the_cell's_90_O": {"mean_change_from_the_perfect_film_of_the_12_within_4_Å_eV": -0.04, "greatest_eV": {"here": 1.04, "at_the_same_sites_in_the_perfect_film": 0.9}, "number_over_+0.8_eV": {"here": 1, "at_the_same_sites_in_the_perfect_film": 1}}, "mean_seconds_for_one_hole_on_16_vCPUs,_with_the_last_two_starting_from_r²SCAN's_orbitals": {"the start in PBEsol": 241, "r²SCAN": 412, "LAK": 605, "HSE06": 2545}, "run_times": ["r²SCAN ground state, with core levels and field gradients, in VASP, 2 runs (160 to 161 atoms): 639 to 728 s each on 16 vCPUs (AMD EPYC).", "single points with a core hole in r²SCAN, then LAK, then HSE06, in VASP, 3 runs (160 atoms): 2,819 to 5,076 s each on 16 vCPUs (AMD EPYC, Intel Xeon).", "LAK ground state, with core levels and field gradients, in VASP (160 atoms): 863 s on 16 vCPUs (AMD EPYC).", "HSE06 ground state, with core levels and field gradients, in VASP (160 atoms): 4,761 s on 16 vCPUs (AMD EPYC)."]}